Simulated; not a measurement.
{"formula": "Co2Pd2Pt", "space_group": "Immm", "property": "band gap", "method": {"name": "HSE06, without phonons or spin–orbit coupling", "program": "dft", "known_error": "In our tests HSE06 closed several narrow gaps, of up to 0.3 eV, and an optical one of 0.75 eV. A zero can also be false where the real crystal has a lower symmetry."}, "notes": ["The remaining notes are on the crystal's structure and ground state.", "r²SCAN puts the magnetic metals Cr, Fe and Co too low in energy beside many of their compounds, so one that has been made can seem unstable, most of all where that element is among its competing phases.", "r²SCAN can give a metal moments that are too large, or that the real one lacks, and can choose the wrong order."], "structure": {"cell": {"a": 2.691, "b": 3.756, "c": 13.517}, "sites": [["Co", "4i", 0, 0, 0.4035], ["Pd", "4i", 0, 0, 0.1965], ["Pt", "2a", 0, 0, 0]], "relaxed_in": "r²SCAN", "starting_structure": "a calculated one from the Alexandria database"}, "values": {"band_gap_eV": 0.0}, "ground_state": {"method": "r²SCAN", "program": "dft", "energy_above_hull_meV_per_atom": 38, "band_gap_eV": 0.0, "band_gap_with_spin_orbit_eV": 0.0, "magnetic_order": "ferromagnetic"}, "notes_on_the_results": {"notes": ["Neither spin has a gap at the Fermi level in HSE06."]}, "run_times": {"this_property": ["HSE06 single point with band energies (5 atoms, 200 k-points, bands at 12 k-points, spin-polarised): 22 s on 16 vCPUs (AMD EPYC).", "HSE06 single point (5 atoms, 200 k-points, spin-polarised): 18 s on 16 vCPUs (AMD EPYC).", "Together these used 11 vCPU-minutes."]}}